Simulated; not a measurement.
{"formula": "La2Pt3CuGe4", "space_group": "P-4m2", "property": "orbital make-up of the electronic states", "method": {"name": "r²SCAN, with Löwdin's projections of the states", "program": "our DFT code", "known_error": "In our tests on 61 crystals, our DFT code and VASP agreed within 0.05 eV on a centre and 1 point on a share nine times in ten, but another choice of orbitals often changes a share by 10 to 60% of itself, and typically moves a centre by 0.1 eV, or by 0.3 for an early metal's d and 0.7 for a metal's p."}, "notes": ["Our DFT code projects the states on free atoms' orbitals, made orthogonal by Löwdin's method, and our own script averages over energy, so counts and shares are approximate.", "A shell's centre is the mean energy of the middle 80% of its filled states, over all its element's atoms, and its marks are the means around their 10% and 90% points. Its count includes its share of the bonds, so a formally empty shell has one too.", "Energies are from the Fermi level, and states are counted down to −12 eV, or −17 for La 5d, Ge 4s and Ge 4p. A shell may have gaps between its marks, so its centre is a mean and needn't be a level. Weight in a distant band can pull a mark far out, and the centre too.", "Densities of states are of both spins, and are converged to about 5%, except beside narrow peaks and in dips. Those at the Fermi level are averaged over about 0.1 eV, so beside a steep edge they take in its tail.", "The rest of the states lies in shells that aren't named, such as most elements' outer s, or in no orbital, as between the atoms. Most metals' empty p shells aren't projected on, so their neighbours' counts and shares take in part of that weight.", "The d shell of La is wide enough to take in part of the neighbours' states, so its weight in the filled states and at the Fermi level can be too high.", "The f shell of La is empty in the free atom, so its count is mixed in from other states, and its weight in the filled states and at the Fermi level depends much on the projection.", "These states are calculated without spin–orbit coupling, which would split Pt 5d."], "structure": {"cell": {"a": 4.377, "c": 10.036}, "sites": [["La", "2g", 0, 0.5, 0.2489], ["Pt", "1a", 0, 0, 0], ["Pt", "2g", 0, 0.5, 0.6226], ["Cu", "1b", 0.5, 0.5, 0], ["Ge", "1c", 0.5, 0.5, 0.5], ["Ge", "1d", 0, 0, 0.5], ["Ge", "2g", 0, 0.5, 0.8726]], "relaxed_in": "r²SCAN", "starting_structure": "a calculated one from the Alexandria database"}, "values": {"filled_shells": {"La 5d": {"electrons_per_atom": 2.2, "centre_eV": -2.73, "lower_mark_eV": -8.1, "upper_mark_eV": -0.4}, "La 4f": {"electrons_per_atom": 0.2, "centre_eV": -2.02, "lower_mark_eV": -5.5, "upper_mark_eV": -0.2}, "Pt 5d": {"electrons_per_atom": 8.9, "centre_eV": -3.94, "lower_mark_eV": -5.8, "upper_mark_eV": -1.9}, "Cu 3d": {"electrons_per_atom": 9.7, "centre_eV": -3.11, "lower_mark_eV": -4.0, "upper_mark_eV": -2.2}, "Ge 4s": {"electrons_per_atom": 1.4, "centre_eV": -9.02, "lower_mark_eV": -10.9, "upper_mark_eV": -2.8}, "Ge 4p": {"electrons_per_atom": 2.8, "centre_eV": -3.52, "lower_mark_eV": -6.4, "upper_mark_eV": -0.6}}, "states_at_the_fermi_level_per_eV_per_atom": 0.44, "mean_states_per_eV_per_atom_in_ranges_from_the_fermi_level": {"−1.5 to 0 eV": 0.55, "−0.3 to 0 eV": 0.47, "0 to 0.3 eV": 0.41, "0 to 1.5 eV": 0.32}, "shares_at_the_fermi_level_percent": {"Ge 4p": 32, "La 5d": 28, "Pt 5d": 19, "Ge 4s": 7, "La 4f": 5, "Cu 3d": 3, "the rest": 7}, "states_at_the_fermi_level_per_eV_per_atom_of_its_element": {"La 5d": 0.61, "La 4f": 0.1, "Pt 5d": 0.27, "Cu 3d": 0.13, "Ge 4s": 0.077, "Ge 4p": 0.35}}, "ground_state": {"method": "r²SCAN", "program": "our DFT code", "energy_above_hull_meV_per_atom": 0, "magnetic_order": "none"}, "notes_on_the_results": {"notes": ["Within 1.5 eV of the Fermi level the density of states, per eV and atom and averaged over about 0.1 eV, is highest (0.70) at −1.20 eV. It stays above half of that from −2.38 to +0.62 eV, which reaches beyond those 1.5 eV. Within 1.5 eV of the Fermi level it is lowest (0.23) at +1.20 eV."]}, "run_times": {"this_property": ["Our DFT code, r²SCAN single point with density of states (10 atoms, 256 k-points, 1,575-point k-mesh for the density of states): 27 s on 16 vCPUs (AMD EPYC)."]}}